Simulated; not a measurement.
{"formula": "BaHf2O5", "space_group": "C2/m", "property": "point defect", "of": {"defect": "interstitial Hf"}, "method": {"name": "DD-RSH-CAM supercell at one k-point, with the atoms held where r²SCAN left them after a search in PBEsol, and corrected for its size", "program": "VASP 6.6.1, with our DFT code for the band gap and the permittivities, and pydefect 0.10.1 for the correction"}, "notes": ["Charges from +4 to +2 were calculated, in a supercell of 72 atoms whose images lie 9.8 Å apart. There, at one mean-value k-point, away from Γ, VASP relaxed ten defect structures with PBEsol, and then, with r²SCAN, the best at each charge that the defect held. A relaxation stops, often at its first step in the second functional, once it is predicted to gain under 4 meV more in the first or 8 meV in the second, and that gain is counted. One that runs out of steps may have up to 50 meV left. The size correction (after Kumagai and Oba) uses a static permittivity of 19 to 35 by axis.", "Where Hf has a partly filled d or f shell, its levels are less sure, since its structures and spins come from semilocal functionals, and a hybrid too can misplace such a shell.", "Each charge's spin was chosen at a k-point that splits degenerate levels, and in PBEsol unless another came close there, so a higher one may be the true one. Only its likeliest places were calculated, so a lower one may have been missed. Only the nearest neighbours are listed, so longer bonds may be left out.", "The remaining notes are on the crystal's structure and ground state.", "The gap in r²SCAN is typically 20 to 30% too narrow, by our tests."], "caution": "Some of these results are doubtful; see the notes after them.", "values": {"host_band_gap_eV": 6.5, "stable_charges": null, "transition_levels": [{"charges": "+4/+3", "above_valence_band_eV": 5.08, "below_conduction_band_eV": 1.42}, {"charges": "+3/+2", "above_valence_band_eV": 5.19, "below_conduction_band_eV": 1.31}, {"charges": "+2/+1", "above_valence_band_eV": null, "below_conduction_band_eV": null}, {"charges": "+1/0", "above_valence_band_eV": null, "below_conduction_band_eV": null}]}, "structure": {"cell": {"a": 18.239, "b": 4.098, "c": 9.808, "beta": 102.3}, "sites": [["Ba", "2a", 0, 0, 0], ["Ba", "4i", 0.1484, 0, 0.4995], ["Hf", "4i", 0.2919, 0, 0.1292], ["Hf", "4i", 0.3421, 0, 0.8177], ["Hf", "4i", 0.462, 0, 0.2918], ["O", "2d", 0, 0.5, 0.5], ["O", "4i", 0.0379, 0, 0.7226], ["O", "4i", 0.1765, 0, 0.1612], ["O", "4i", 0.2371, 0, 0.8993], ["O", "4i", 0.297, 0, 0.6213], ["O", "4i", 0.3501, 0, 0.3193], ["O", "4i", 0.3872, 0, 0.0605], ["O", "4i", 0.4489, 0, 0.8077]], "relaxed_in": "r²SCAN", "starting_structure": "a guess, made by putting other elements into another crystal's structure, and relaxing or resizing it with learned potentials"}, "ground_state": {"method": "r²SCAN", "program": "our DFT code", "energy_above_hull_meV_per_atom": 93, "magnetic_order": "none"}, "notes_on_the_results": {"notes": ["VASP then ran DD-RSH-CAM on three of the defect's structures and on the perfect cell, with the atoms held. Those are the states that were stable in r²SCAN or might become so, with any other spin that lay lowest in PBEsol but that neither of the two could hold, and the hybrid hasn't tested any other charge. The valence-band top is the perfect cell's highest level, moved by r²SCAN's step from its k-point to the true top, and the gap of 6.5 eV is DD-RSH-CAM's by our DFT code. These values leave out spin–orbit coupling, which hardly changes the ground state's gap. DD-RSH-CAM's share of exact exchange falls from 100% at short range to 25% at long range, which is the inverse of the crystal's electronic permittivity, and is half way between at 0.3 Å. Where a band edge is made of d levels whose shell isn't full, DD-RSH-CAM's gap can be far too wide: by 1 to 3 eV in the monoxides from MnO to NiO (Liu et al., 2020, J. Phys.: Condens. Matter 32, 015502). In our tests it is 0.7 eV too wide in TiO₂, whose shell is empty, and in LiCoO₂, whose cobalt has no moment, it is 6.5 eV where HSE06 gives 4.2.", "As the Fermi level rises through the gap, the defect's charge seems to go from +4 to +3, then +2, then +1, then 0. (+4/+3) lies 5.08 eV above the valence-band top and 1.42 eV below the conduction-band bottom. (+3/+2) lies 5.19 eV above the valence-band top and 1.31 eV below the conduction-band bottom. (+2/+1) isn't settled: at a charge of +1, its electron might trap itself in so polar a crystal, and no distortion that would trap it was calculated. (+1/0) isn't settled: at a charge of +1, its electron might trap itself in so polar a crystal, and no distortion that would trap it was calculated. It isn't known whether the defect can turn negative.", "Counting from the valence-band top, the study from r²SCAN's energies, in HSE06's gap of 5.1 eV, has (+4/+3) at 4.05 eV; (+3/+2) at 4.16 eV; (+2/+1) not settled; (+1/0) not settled. That puts (+4/+3) 1.06 eV and (+3/+2) 0.95 eV below HSE06's conduction-band bottom. Not all of that study's levels are settled.", "At a charge of +4, it has 5 O at 1.96 to 2.32 Å, and one Ba atom has moved 1.0 Å away from it. At a charge of +3, with one unpaired electron and 85% of the atoms' spin on two Hf, it has 5 O at 1.98 to 2.35 Å, and 3 Ba atoms have moved 0.7 to 0.9 Å away from it. At a charge of +2, it has 5 O at 1.99 to 2.36 Å, and 3 Ba atoms have moved 0.7 to 0.9 Å away from it.", "At a charge of +4, DD-RSH-CAM leaves a force of 0.8 eV/Å, net of any in the perfect cell, on an atom, so that state might gain up to some tenths of an eV by relaxing.", "The charge +3 is stable by only 0.06 eV, which is within this method's error, so it may not be stable at all."], "on_the_method": {"known_error": "This sort of defect wasn't checked systematically, but donors' levels deeper than 0.1 eV were 0.4 eV from measured ones on average, and anion vacancies' 0.2 eV."}}, "run_times": {"this_property": ["Our DFT code, r²SCAN DFPT permittivity and Born charges with their ground state (24 atoms, 24 k-points, further k-points of its own for the field's response): 41 s on 16 vCPUs (AMD EPYC).", "Our DFT code, RPA@r²SCAN dielectric matrix at one q-point with its ground state (24 atoms, 3 k-points, 1,494 empty bands, 150 eV screening cutoff): 66 s on 16 vCPUs (AMD EPYC).", "Our DFT code, DD-RSH-CAM single point (24 atoms, 25 k-points): 3.0 min on 16 vCPUs (AMD EPYC).", "Our DFT code, DD-RSH-CAM's screened stand-in single point with band energies (24 atoms, 25 k-points, bands at 2 k-points): 4.5 min on 16 vCPUs (AMD EPYC).", "Our DFT code, r²SCAN single point (24 atoms, 24 k-points): 13 s on 4 vCPUs (AMD EPYC).", "Our DFT code, HSE06 single point with band energies (24 atoms, 25 k-points, bands at 2 k-points): 3.7 min on 16 vCPUs (Intel Xeon).", "Our DFT code, r²SCAN single point with band energies (24 atoms, 60 k-points, bands at 4 k-points): 11 s on 16 vCPUs (AMD EPYC).", "Our DFT code, r²SCAN DFPT Γ-point phonons, permittivity and Born charges with their ground state (24 atoms, 24 k-points, further k-points of its own for the field's response): 95 s on 16 vCPUs (AMD EPYC).", "pydefect, finite-size charge corrections, 16 runs: 2 to 3 s each on 4 vCPUs (AMD EPYC), summing to 40 s.", "Its runs, timed or not, include those on the perfect crystal, and the semilocal search for the defect's structures."]}}